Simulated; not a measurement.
{"formula": "Bi2InS4Cl", "space_group": "C2/m", "property": "surface energy and band edges", "of": {"face": "(0 0 1)", "termination": "half a plane of Cl, with S at 1.40 Å beneath it as cut"}, "method": {"name": "r²SCAN+rVV10 on a slab, with HSE06 for the band edges that are marked so", "program": "dft", "known_error": "In our tests on ten faces, ionisation energies were on average 0.4 eV off in HSE06 and 0.8 in r²SCAN, and up to 1.1 and 1.7 too low (MgO), and seven faces' affinities 0.3 and 0.4 eV off on average, and up to 0.9 and 1.2; the surface energy is untested."}, "notes": ["Layers, chains or molecules can stay where the learned potential left them, with forces under the limit, so the outer atoms' moves are unsure.", "The cut leaves half of one plane on each side, and a face that ends in a whole plane can have very different values.", "The cut breaks 8.3 Bi–Cl (3.12 Å) bonds per nm², besides 8.3 Bi–S (3.25 Å) contacts, for the two new faces together.", "The slab is bare and stoichiometric. A learned potential (PET-OMat) chose its cut and starting positions, from which r²SCAN+rVV10 relaxed it, with its middle held. A reconstruction may have been missed.", "The remaining notes are on the crystal's structure and ground state.", "Without spin–orbit coupling, the gap in r²SCAN+rVV10 of a compound of Pb, Bi or Po can be far wider than the real one, as it is in PbTe and Bi₂Te₃.", "With spin–orbit coupling a gap in r²SCAN+rVV10 is usually too narrow, so it needn't be nearer the real one than the gap without."], "values": {"surface_energy_J_per_m2": 0.4, "ionisation_energy_eV": 7.13, "electron_affinity_eV": 5.2, "ionisation_energy_hse06_eV": 7.43, "electron_affinity_hse06_eV": 5.09, "gap_at_face_eV": 1.93, "tensile_surface_stress_averaged_over_directions_N_per_m": 0.1, "outer_atoms_move_out_from_slab_middle_A": {"Cl": 0.11}}, "structure": {"cell": {"a": 12.382, "b": 3.908, "c": 8.47, "beta": 115.01}, "sites": [["Bi", "4i", 0.2035, 0, 0.7234], ["In", "2a", 0, 0, 0], ["S", "4i", 0.1623, 0, 0.3179], ["S", "4i", 0.3749, 0, 0.0549], ["Cl", "2d", 0, 0.5, 0.5]], "relaxed_in": "r²SCAN+rVV10", "starting_structure": "a calculated one from the Materials Project", "slab": {"atoms": 48, "thickness_A": 23.0, "surface_cell": {"a": 6.49, "b": 7.82, "gamma": 72.5}}}, "ground_state": {"method": "r²SCAN+rVV10", "program": "dft", "energy_above_hull_meV_per_atom": 0, "magnetic_order": "none"}, "notes_on_the_results": {"notes": ["The values leave out spin–orbit coupling, which takes the crystal's gap from 1.93 to 1.72 eV, and can move both band edges."]}, "run_times": {"this_property": ["The learned potential PET-OMat, first guess at the structure, which DFT may not use (8 atoms): 9 s on 4 vCPUs (AMD EPYC).", "The learned potential PET-OMat, screening and relaxations of candidate slabs, 3 runs (at most 128 atoms): from 75 s (1 face) to 4.8 min (14 faces) on 16 vCPUs (AMD EPYC), summing to 8.5 min.", "r²SCAN+rVV10 relaxation in a fixed cell, 6 runs (cell with vacuum): from 21 s (24 atoms, 10 k-points, 9 steps) to 76 s (96 atoms, 3 k-points, 7 steps) on 16 vCPUs (AMD EPYC), summing to 4.0 min.", "r²SCAN+rVV10 single point, 10 runs: from 7 s (16 atoms, 48 k-points) to 58 s (96 atoms, 6 k-points, cell with vacuum) on 16 vCPUs (AMD EPYC), summing to 3.4 min.", "r²SCAN+rVV10 single point, 2 runs: 8 s (8 atoms, 72 k-points) and 25 s (24 atoms, 8 k-points, cell with vacuum) on 4 vCPUs (AMD EPYC).", "r²SCAN+rVV10 single point with band energies, 3 runs (cell with vacuum): from 35 s (40 atoms, 12 k-points, bands at 21 k-points) to 2.4 min (96 atoms, 6 k-points, bands at 17 k-points) on 16 vCPUs (AMD EPYC), summing to 3.7 min.", "r²SCAN+rVV10 single point with band energies, 2 runs (8 atoms, bands at 1 k-point): 8 s (36 k-points) and 9 s (54 k-points) on 4 vCPUs (AMD EPYC).", "HSE06 single point with band energies (8 atoms, 54 k-points, bands at 6 k-points): 18 s on 16 vCPUs (AMD EPYC).", "HSE06 single point, 3 runs (cell with vacuum): from 35 s (32 atoms, 4 k-points) to 2.6 min (64 atoms, 2 k-points) on 16 vCPUs (AMD EPYC), summing to 3.9 min.", "Together these used 6.4 vCPU-hours.", "These runs were for 3 cuts of its faces together."]}}